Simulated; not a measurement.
{"formula": "ZrOS", "space_group": "P2_13", "property": "point defect", "of": {"defect": "S vacancy"}, "method": {"name": "DD-RSH-CAM supercell at one k-point, with the atoms held where r²SCAN left them after a search in PBEsol, and corrected for its size", "program": "VASP 6.6.1, with our DFT code for the band gap and the permittivities, and pydefect 0.10.1 for the correction", "known_error": "Seven anion vacancies' levels were 0.2 eV from measured ones on average."}, "notes": ["Charges from +2 to 0 were calculated, in a supercell of 48 atoms whose images lie 9.9 Å apart. There, at one mean-value k-point, away from Γ, VASP relaxed five defect structures with PBEsol, and then, with r²SCAN, the best at each charge that the defect held. A relaxation stops, often at its first step in the second functional, once it is predicted to gain under 4 meV more in the first or 8 meV in the second, and that gain is counted. One that runs out of steps may have up to 50 meV left. The size correction (after Kumagai and Oba) uses a static permittivity of 16.9.", "VASP then ran DD-RSH-CAM on three of the defect's structures and on the perfect cell, with the atoms held. Those are the states that were stable in r²SCAN or might become so, and the hybrid hasn't tested any other charge. The valence-band top is the perfect cell's highest level, moved by r²SCAN's step from its k-point to the true top, and the gap of 3.8 eV is DD-RSH-CAM's by our DFT code. DD-RSH-CAM's share of exact exchange falls from 100% at short range to 14% at long range, which is the inverse of the crystal's electronic permittivity, and is half way between at 0.3 Å. Where a band edge is made of d levels whose shell isn't full, DD-RSH-CAM's gap can be far too wide: by 1 to 3 eV in the monoxides from MnO to NiO (Liu et al., 2020, J. Phys.: Condens. Matter 32, 015502). In our tests it is 0.7 eV too wide in TiO₂, whose shell is empty, and in LiCoO₂, whose cobalt has no moment, it is 6.5 eV where HSE06 gives 4.2.", "The remaining notes are on the crystal's structure and ground state.", "The gap in r²SCAN is typically 20 to 30% too narrow, by our tests."], "caution": "Some of these results are doubtful; see the notes after them.", "structure": {"cell": {"a": 5.723}, "sites": [["Zr", "4a", 0.3213, 0.3213, 0.3213], ["O", "4a", 0.905, 0.905, 0.905], ["S", "4a", 0.5821, 0.5821, 0.5821]], "relaxed_in": "r²SCAN", "starting_structure": "a measured one from the Crystallography Open Database"}, "values": {"host_band_gap_eV": 3.84, "stable_charges": [2, 1, 0], "further_charges_may_be_stable": true, "transition_levels": [{"charges": "+2/+1", "above_valence_band_eV": 2.36, "below_conduction_band_eV": 1.48}, {"charges": "+1/0", "above_valence_band_eV": 2.77, "below_conduction_band_eV": 1.07}]}, "ground_state": {"method": "r²SCAN", "program": "our DFT code", "energy_above_hull_meV_per_atom": 0, "magnetic_order": "none"}, "notes_on_the_results": {"notes": ["As the Fermi level rises through the gap, the defect's charge goes from +2 to +1, then 0. (+2/+1) lies 2.36 eV above the valence-band top and 1.48 eV below the conduction-band bottom. (+1/0) lies 2.77 eV above the valence-band top and 1.07 eV below the conduction-band bottom. No negative state was found to be stable in the gap.", "Counting from the valence-band top, the study from r²SCAN's energies, in HSE06's gap of 3.5 eV, has (+2/+1) at 2.15 eV; (+1/0) at 2.56 eV. That puts (+2/+1) 1.39 eV and (+1/0) 0.98 eV below HSE06's conduction-band bottom.", "At a charge of +2, its 4 nearest Zr (at first 2.59 to 2.74 Å away) move about 0.2 Å outwards, and its 6 nearest O (at first 2.97 to 3.11 Å away) move about 0.15 Å inwards. At a charge of +1, with one unpaired electron and 44% of the atoms' spin on one Zr, its 4 nearest Zr (at first 2.59 to 2.74 Å away) move about 0.1 Å outwards, and its 6 nearest O (at first 2.97 to 3.11 Å away) move about 0.1 Å inwards. At a charge of 0, its 4 nearest Zr (at first 2.59 to 2.74 Å away) move by under 0.05 Å on average, and its 6 nearest O (at first 2.97 to 3.11 Å away) move about 0.05 Å inwards.", "No run was made at a negative charge, since the search stops where PBEsol shows no level of the defect's own for more electrons, so such a state isn't ruled out.", "The remaining notes are on the crystal's structure and ground state.", "An estimate puts this formula's other structure higher. It rests on a stored DFT result in our DFT code's r²SCAN+rVV10, shifted by a fit to the scale of our DFT code's r²SCAN. Only the shift depends on a structure that a learned potential relaxed."]}, "run_times": {"this_property": ["Our DFT code, r²SCAN DFPT permittivity and Born charges with their ground state (12 atoms, 54 k-points, further k-points of its own for the field's response): 19 s on 4 vCPUs (AMD EPYC).", "Our DFT code, RPA@r²SCAN dielectric matrix at one q-point with its ground state (12 atoms, 4 k-points, 782 empty bands, 150 eV screening cutoff): 12 s on 16 vCPUs (AMD EPYC).", "Our DFT code, DD-RSH-CAM single point (12 atoms, 54 k-points): 26 s on 16 vCPUs (AMD EPYC).", "Our DFT code, DD-RSH-CAM's screened stand-in single point with band energies (12 atoms, 54 k-points, bands at 3 k-points): 52 s on 16 vCPUs (AMD EPYC).", "Our DFT code, r²SCAN single point (12 atoms, 54 k-points): 7 s on 4 vCPUs (AMD EPYC).", "Our DFT code, HSE06 single point with band energies (12 atoms, 54 k-points, bands at 3 k-points): 35 s on 16 vCPUs (AMD EPYC).", "Our DFT code, r²SCAN single point with band energies (12 atoms, 5×5×5 k-mesh, bands at 4 k-points): 8 s on 4 vCPUs (AMD EPYC).", "Our DFT code, r²SCAN DFPT Γ-point phonons, permittivity and Born charges with their ground state (12 atoms, 54 k-points, further k-points of its own for the field's response): 15 s on 16 vCPUs (AMD EPYC).", "pydefect, finite-size charge corrections, 7 runs: 2 to 3 s each on 4 vCPUs (Intel Xeon), summing to 15 s.", "Its runs, timed or not, include those on the perfect crystal, and the semilocal search for the defect's structures."]}}